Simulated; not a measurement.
{"film": "amorphous In–Si–Zn oxide (In:Si:Zn = 3:1:2)", "defect": "one added H", "series": "Added H atoms in amorphous In–Si–Zn oxide (In:Si:Zn = 3:1:2), from site to site", "method": "Plane-wave PAW DFT in our DFT code, at the one k-point (¼, ¼, ¼) and at the film's own fixed lattice. r²SCAN found the structures, with the middle of a smooth cutoff at 330 eV in the searches and then at 540 eV. HSE06, DD-PBE0 and HISS are single points at those structures, at 510 eV. DD-PBE0 has 1/ε∞ = 0.282 of exact exchange, by the film's calculated ε∞, and HISS is a double range-separated hybrid. An even number of electrons was relaxed without spin, and then tested for a lower magnetic state in r²SCAN, but in the hybrids only at saddles with a narrow gap. \"HSE06, relaxed\" is no single point, but has each structure converged again in HSE06. At each charge DFT relaxed starting structures about the site, and for a full shell that stayed there a learned potential proposed more. The lowest form at the site was taken, which needn't be the lowest in the cell. Where hops were searched, it then settled, step by step, into any lower minimum that it reaches with its electrons kept, either over less than 0.2 eV or, if that minimum is no hop away, by a way no higher than its lowest hop. Values are for the settled form unless they say otherwise. H was searched throughout one sphere, of radius 3.5 Å about an O, so its forms lie at different places. At +1 it's a hydroxyl. At −1 it was searched as H⁻ on metal, and separately as a hydroxyl beside two electrons that metals trap within 4.2 Å of the H, and a level takes the lower of those in each method unless it says otherwise. That second search mostly began by drawing two metals together as the O between them made way, or by making room for a lone pair on any Sn, Sb or Ge. It had no learned potential, hops or settling, so how fast its form arises is unknown, and charge 0 wasn't started from it. A formation energy has the Fermi level at the conduction edge, counts O from ½O₂ and H from ½H₂ at rest, and has Kumagai and Oba's correction for a charge's images. A level (q/q′) is the Fermi level at which those charges tie. Levels are counted from the same method's conduction edge in the perfect cell, with its atoms at rest, so a negative one is in the gap and a positive one in the band. That edge is at Γ, from a 2×2×2 mesh. Electrons that spread over more than a quarter of the atoms are the band's, and give no value. Atoms' shares and charges, lengths and harmonic wavenumbers are r²SCAN's. A free energy adds the ideal gas and three modes for each atom that comes or goes, and no other change in the film's vibrations or edges. To see whether the glass itself had relaxed, each full shell's form was undone, with any missing O put back in the best of up to 25 holes. A form one hop away wasn't, and may include such a gain. It's the end of one of the lowest few hops, and others may end lower. A metal counts as bonded to O and to H within 2.65 and 2.45 Å for In, 2.15 and 1.95 Å for Si and 2.5 and 2.25 Å for Zn. A bond to O is broken or made if it passes that by 0.15 Å on both sides. Coordinates are in Å from the O, the vacant site, the H or the middle of two H.", "film's_making": "The film is modelled by 6 cubic and periodic cells of 145 atoms, with no surface and no hydrogen of their own. They're fully oxidised (In at +3, Si at +4, Zn at +2), so no cation dopes them, and they have no carriers. A learned potential cooled each from a melt, at 30 K/ps from 1,900 to 700 K, at no pressure. Its cations began mixed at random, and cells so small can't show whether they would separate. r²SCAN relaxed the cells to zero pressure, though a cube keeps a shear stress, mostly of 1 to 2 GPa, and aged them: it put a vacancy (neutral, and +2) or a proton at each O, or a hydride beside each metal atom, relaxed, undid that and relaxed again, and kept forms that were over 0.04 eV lower with no O–O or metal–metal bond. A wider search can still find lower ones. A sputtered or ALD film isn't made so, and its structure may differ.", "known_errors": "A random sample of defects was repeated, across some tens of amorphous oxides of In or Sn with various other cations. At the same structures, 34 r²SCAN levels differed in VASP by 0.03 eV, and 70 formation energies by 0.05 (root mean squares; 2 and 4% of the gap). From each method's conduction edge, 136 levels lay on average 0.53 eV higher in r²SCAN than in the RPA with G₀W₀'s edge, and 0.38 higher in HSE06 (20 and 14% of G₀W₀'s gap). DD-PBE0's and HISS's differed from the RPA's by 2 and 4% of it (root mean squares), though their gaps are 19 and 23% wider. None of those was a one-electron level, or that of a hydroxyl's own search. At 16 sites in ten oxides with other cations than In, Ga and Zn, about 50% more starts were added to r²SCAN's search for a hydroxyl at −1. Fourteen kept their energy within 0.05 eV. One came out 0.09 eV higher, and one 0.74 lower, which lowers its level by about a third of r²SCAN's gap. The following tests are of the same methods in amorphous In–Ga–Zn oxides. At 34 sites r²SCAN's search was repeated with twice the effort and another seed. Of their 60 forms, 49 kept their energy within 0.05 eV. Seven came out lower, by up to 0.4 eV (about 30% of r²SCAN's gap), and four higher, by up to 0.75. Forms in five compositions were relaxed again in cells eight times as large, in r²SCAN at the lower cutoff and with no new search. Some bare vacancies then gave their electrons to the band, and fell by 0.4 to 1.5 eV (30% of r²SCAN's gap or more), so the small cell can hold forms that a film wouldn't. They were all three neutral ones whose filled level lay within 0.3 eV of the conduction edge, three of 13 from there to 0.7, and seven of nine at +1 within 0.6, but none of 13 deeper forms. With electrons kept at the defect, 39 levels moved by 0.05 eV (root mean square; 4% of that gap), and 81 formation energies by 0.06, but 20 others, in which more than five atoms move over 0.5 Å, by 0.18 (15%). Those tests were made before the hydroxyl was searched at −1. With about twice the starts its energy stayed within 0.05 eV at 17 of 24 sites, fell at six, by up to 0.3 eV (about 25% of r²SCAN's gap), and rose at one, by 0.4. A site then also starts from the whole cell's other minima, which lowered about one in eight, by a median of 0.3 eV and up to 1.2. Others may be missed by as much. In cells eight times as large, 20 forms with two electrons trapped beside one H were relaxed again too. Five of the nine whose filled level lay over r²SCAN's conduction edge or within 0.3 eV of it gave them to the band, but none of 11 deeper ones. With their electrons kept, their levels moved by 0.05 eV (root mean square; 3% of r²SCAN's gap). With the hydroxyl, 13 r²SCAN levels differed in VASP by 0.02 eV (2% of the gap), and 11 lay on average 0.57 eV over the RPA's, HSE06's 0.36 over, DD-PBE0's 0.04 under and HISS's 0.06 over (19, 12, 1 and 2% of G₀W₀'s gap). The correction for images puts its whole charge at the H, which by a model of two point charges lowers its level by about 0.02 eV.", "lab_check": "Nothing that this method gives for defects in this film has been checked against measurements. Against six measured amorphous oxides with Sn or Mg, HSE06's gaps were on average 31% too narrow, and HISS's and DD-PBE0's 12 and 15% off (root mean squares). What follows is of the same method in oxides of In, Ga and Zn alone. We found no measured thermodynamic level or formation energy of this defect in an amorphous film, so those and their trends with composition are unchecked. r²SCAN and HSE06 make H a shallow donor in crystalline ZnO, In₂O₃ and β-Ga₂O₃, as H or muonium is observed to be, while DD-PBE0 and HISS put its (+1/−1) level 0.3 eV under β-Ga₂O₃'s conduction edge. In dense amorphous InGaZnO₄ each method makes the lowest H⁺ stabler than the lowest H⁻ up to the conduction edge, in all eight cells, and in HSE06 no neutral atom was stable at any of 58 sites, as measured carriers and muons imply. A hydroxyl beside two trapped electrons, which was searched after that check, is stabler than the cell's lowest H⁺ at the edge in one of them in DD-PBE0 and HISS, and in none in r²SCAN or HSE06. With no bar set, H⁻'s filled level there (at the 50 or so sites where it stood out from the valence band) was on average 27% shallower in HSE06 than a measured state that grows with H but may be OH's, and 3 to 6% deeper in HISS and DD-PBE0. Five of hydrogen's harmonic wavenumbers in crystalline ZnO and In₂O₃ were 5.3% from measured ones in r²SCAN (root mean square, with the stretches' anharmonicity taken out), which just misses our bar of 5%. HSE06's gap of amorphous InGaZnO₄ is 21% under measured ones, and DD-PBE0's and HISS's are 8 to 9% over.", "cell": {"atoms": "In30 Si10 Zn20 O85", "side_Å": 12.33, "film's_density_g/cm³": 5.81}, "site": "cell 2, site 100, an O that was chosen at random, apart from its cell's others", "cell's_gap_eV": {"r²SCAN": 1.46, "HSE06": 2.58, "DD-PBE0": 3.61, "HISS": 3.53, "HSE06, relaxed": 2.64}, "calculated_static_permittivity_in_the_correction": 13.3, "charges": [{"charge": "+1", "starting_structures": "58, of which 22 went to another place or bonding", "hydrogen_is": "a hydroxyl", "hydrogen": [{"nearest_O_Å": 1.002, "next_O_Å": 1.59, "between_those_O_Å": 2.54, "nearest_O's_metals": "In at 2.07 Å (5 O), In at 2.10 Å (5 O)", "Bader_charge_e": 0.64}], "from_the_chosen_site_Å": 1.13, "film's_change": {"furthest_move": "In by 0.60 Å", "move_over_0.5_Å": "1 In", "bonds_broken": "1 In–O", "bonds_made": "1 In–O"}, "atoms_within_3.5_Å_xyz": "H 0.00 0.00 0.00; O 0.08 -0.15 -0.99; O -0.65 -0.16 1.44; In -2.41 -0.58 0.35; In 2.11 -0.70 -1.17; O 2.48 0.57 0.60; In -0.18 1.45 -2.28; Si -0.34 -1.49 2.35; Zn 1.60 2.30 0.90; O -2.55 1.56 0.19; O -0.66 -2.77 1.42; O 2.10 -2.42 -0.10; O -0.18 2.88 1.48; Zn -1.86 2.03 1.98; Zn 2.63 -0.79 2.17; O -2.69 -1.94 -1.11", "H's_wavenumbers_cm⁻¹": [2974, 1196, 943], "formation_energy_eV": {"r²SCAN": -0.51, "HSE06": -0.44, "DD-PBE0": -0.04, "HISS": -0.2, "HSE06, relaxed": -0.41}, "of_which_the_images'_correction_in_r²SCAN_eV": 0.13, "to_add_for_a_free_energy_eV": {"for its H, against 0.05 bar of H₂": {"100 °C": 0.44, "250 °C": 0.56}}}, {"charge": "0", "searched_without": "any start from the hydroxyl beside trapped electrons, which with one electron may be a form too, and the lowest", "starting_structures": "2, of which 1 trapped their charge elsewhere in the film and 1 gave electrons to the conduction band", "no_form": "r²SCAN found none here, and the hybrids weren't tried."}, {"charge": "−1", "searched_as": "H⁻ on metal", "starting_structures": "45, of which 8 went to another place or bonding and 6 gave electrons to the conduction band", "hydrogen_is": "H on metal", "hydrogen": [{"nearest_O_Å": 2.555, "its_metals": "In at 1.72 Å (4 O), Zn at 1.76 Å (4 O)", "Bader_charge_e": -0.37}], "from_the_chosen_site_Å": 2.76, "film's_change": {"furthest_move": "O by 2.41 Å", "move_over_0.5_Å": "12 O, 3 Zn, 1 Si and 1 In", "bonds_broken": "4 In–O and 5 Zn–O", "bonds_made": "2 In–O and 4 Zn–O"}, "atoms_within_3.5_Å_xyz": "H 0.00 0.00 0.00; In -0.21 -1.29 -1.12; Zn -0.71 1.49 0.64; O -1.73 0.17 1.87; O 1.07 2.35 0.24; O -0.48 -2.09 1.80; O 1.35 -0.68 -2.37; O -1.79 2.12 -0.85; O -2.48 -0.34 -1.73; O 0.90 -2.92 -0.26; Si -1.97 -1.44 1.88; Si 0.95 -2.72 1.38; O 2.15 -1.70 1.75; Zn 2.90 1.73 -0.23; Si -2.93 1.19 -1.49", "H's_wavenumbers_cm⁻¹": [1882, 694, 577], "highest_filled_Kohn–Sham_level_with_over_8%_on_H,_where_near_or_over_the_valence_edge_eV": {"HISS": -3.3}, "formation_energy_eV": {"r²SCAN": 0.76, "HSE06": 0.69, "DD-PBE0": 0.24, "HISS": 0.22, "HSE06, relaxed": 0.66}, "of_which_the_images'_correction_in_r²SCAN_eV": 0.11}, {"charge": "−1", "searched_as": "a hydroxyl beside two trapped electrons", "starting_structures": "98, of which 47 gave electrons to the conduction band, 12 went to another place or bonding and 8 trapped their charge elsewhere in the film, but the structure given came from a search of the whole cell, whose runs are in that one's record", "hydrogen_is": "a hydroxyl", "hydrogen": [{"nearest_O_Å": 1.023, "next_O_Å": 1.53, "between_those_O_Å": 2.55, "nearest_O's_metals": "Zn at 2.01 Å (4 O), In at 2.18 Å (5 O), Zn at 2.21 Å (5 O)", "Bader_charge_e": 0.62}], "trapped_electrons": {"of_the_highest_filled_level": "In with 4 O has 26% (and gains 0.74 e), In with 5 O has 14% (and gains 0.33 e)", "closest_of_those_metals": "In–In at 3.01 Å, against 3.63 in the perfect film"}, "from_the_chosen_site_Å": 2.94, "film's_change": {"furthest_move": "O by 2.35 Å", "move_over_0.5_Å": "4 O, 2 Zn and 1 In", "bonds_broken": "4 In–O and 2 Zn–O", "bonds_made": "4 In–O and 2 Zn–O"}, "atoms_within_3.5_Å_xyz": "H 0.00 0.00 0.00; O -0.61 0.71 0.40; O 0.76 -1.17 -0.64; Zn 2.23 -0.05 -0.90; In -2.39 -0.43 -0.15; Zn -0.35 2.41 -0.64; Zn -0.29 0.51 2.58; O 0.62 -1.30 2.48; In 0.03 -2.79 0.84; O -1.74 -1.03 -2.12; O -1.99 -2.19 0.79; In 0.18 -1.91 -2.60; O 3.25 0.27 0.67; O -0.59 2.25 -2.57", "H's_wavenumbers_cm⁻¹": [2593, 1281, 1108], "trapped_electrons'_Kohn–Sham_level_eV": {"r²SCAN": -0.5, "HSE06": -1.08, "DD-PBE0": -1.96, "HISS": -1.55, "HSE06, relaxed": -1.18}, "formation_energy_eV": {"r²SCAN": 0.38, "HSE06": 0.23, "DD-PBE0": -0.18, "HISS": 0.02, "HSE06, relaxed": 0.2}, "of_which_the_images'_correction_in_r²SCAN_eV": 0.09}], "level_(+1/−1)_from_the_conduction_edge_eV": {"r²SCAN": 0.44, "HSE06": 0.33, "DD-PBE0": -0.07, "HISS": 0.11, "HSE06, relaxed": 0.31}, "that_level_with_each_form_at_−1_eV": {"searched as H⁻ on metal": {"r²SCAN": 0.64, "HSE06": 0.57, "DD-PBE0": 0.14, "HISS": 0.21, "HSE06, relaxed": 0.53}, "searched as a hydroxyl beside two trapped electrons": {"r²SCAN": 0.44, "HSE06": 0.33, "DD-PBE0": -0.07, "HISS": 0.11, "HSE06, relaxed": 0.31}}, "stable_charge_at_the_conduction_edge,_before_any_hop": {"r²SCAN": "+1", "HSE06": "+1", "DD-PBE0": "−1", "HISS": "+1", "HSE06, relaxed": "+1"}, "those_methods_agree_on_it": false, "notes": ["In the first form at −1, the film doesn't go back once the defect is undone, but in r²SCAN stays 0.72 eV over where it began.", "In the second form at −1, the film doesn't go back once the defect is undone, but in r²SCAN stays 1.49 eV over where it began."], "note_on_the_runs": "A run of rough relaxations has up to four, with the time of all and the steps of the longest.", "run_times": ["rough r²SCAN relaxations of a search, in our DFT code, 60 runs (145 to 146 atoms): 68 to 1,941 s each on 4 vCPUs (AMD EPYC, Intel Xeon).", "relaxations with a learned potential, and not DFT, 2 runs (146 atoms): 6 to 7 s each on one shared H100.", "r²SCAN relaxation and single point, in our DFT code, 5 runs (145 to 146 atoms): 179 to 379 s each on 8 vCPUs (AMD EPYC, Intel Xeon).", "single points in HSE06, DD-PBE0, HISS, with the search for lower states, in our DFT code, 4 runs (145 to 146 atoms): 36 to 58 s each on one H100.", "HSE06 relaxation and single point, in our DFT code, 4 runs (145 to 146 atoms): 20 to 36 s each on one H100.", "r²SCAN force constants by finite differences, in our DFT code, 3 runs (146 atoms): 255 to 605 s each on 8 vCPUs (AMD EPYC, Intel Xeon).", "the molecule H₂ in each method, in our DFT code (2 atoms): 59 s on one H200.", "single points in r²SCAN, HSE06, DD-PBE0, HISS, with the search for lower states, in our DFT code (145 atoms): 122 s on one H100.", "single points in HSE06, with the search for lower states, in our DFT code (145 atoms): 33 s on one H100."]}